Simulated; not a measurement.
{"formula": "La2WCrC3", "space_group": "Cm", "property": "magnetic ground state among collinear orders", "method": {"name": "r²SCAN", "program": "dft", "known_error": "On metals of V to Ni other than oxides and halides in our tests, it told rightly whether a magnet has a net moment or is an antiferromagnet in 82 of 96, made strong magnets' net moments 14% too large on average, and gave moments to 13 of 22 that have no magnetic order. Its competing phases and elements may have used any of our builds. Put on one zero, their energies agreed within 0.13 meV per atom in nine of ten, but about one magnetic run in fifty ended in another state."}, "notes": ["The moments are spins alone, and a site's is that within a sphere whose radius is about 0.4 of its atom's shortest bond.", "A label such as C1 counts that element's sites, in the structure's order.", "The values with spin–orbit coupling rest on a further run, with no atom moved and the spins started along c. All the others leave it out.", "r²SCAN puts the magnetic metals Cr, Fe and Co too low in energy beside many of their compounds, so one that has been made can seem unstable, most of all where that element is among its competing phases.", "Plain r²SCAN's moments in the antiferromagnetic metals that we tested were about right where the measured ones are large, but 1 to 2 μB too high where those are about 2 μB or less. Plain r²SCAN also gives moments, small or large, to many metals that have no magnetic order."], "caution": "Some of these results are doubtful; see the notes after them.", "structure": {"cell": {"a": 12.305, "b": 3.468, "c": 5.967, "beta": 118.38}, "sites": [["La", "2a", 0, 0, 0], ["La", "2a", 0.202, 0, 0.6135], ["W", "2a", 0.4357, 0, 0.477], ["Cr", "2a", 0.763, 0, 0.1098], ["C", "2a", 0.3465, 0, 0.0847], ["C", "2a", 0.6026, 0, 0.8054], ["C", "2a", 0.8501, 0, 0.5094]], "relaxed_in": "r²SCAN", "starting_structure": "a calculated one from the Open Quantum Materials Database"}, "values": {"magnetic_order": "antiferromagnetic", "kind_of_order_is_decided_in_this_method": true, "net_moment_μB_per_formula_unit": 0.0, "site_moments_μB": {"Cr": [1.62, -1.62], "C1": [0.1, -0.1], "C2": [0.12, -0.12], "C3": [0.03, -0.03]}, "with_spin_orbit": {"sizes_of_spin_moments_μB": {"Cr": 1.62}}, "without_it_on_the_same_k_points": {"sizes_of_spin_moments_μB": {"Cr": 1.62}}, "list_of_orders": [{"order": "the ground state's order (spins opposed in none of the Cr–Cr pairs at 3.46 Å, none at 5.96 Å and all at 6.40 Å)", "energy_meV_per_magnetic_atom": -55}, {"order": "spins opposed in none of the Cr–Cr pairs at 3.46 Å, half at 5.96 Å and half at 6.40 Å", "energy_meV_per_magnetic_atom": -47}, {"order": "spins opposed in none of the Cr–Cr pairs at 3.46 Å, all at 5.96 Å and none at 6.40 Å", "energy_meV_per_magnetic_atom": -40}, {"order": "parallel spins", "energy_meV_per_magnetic_atom": 0}, {"order": "spins opposed in all of the Cr–Cr pairs at 3.46 Å, all at 5.96 Å and half at 6.40 Å", "energy_meV_per_magnetic_atom": 25}]}, "ground_state": {"method": "r²SCAN", "program": "dft", "energy_above_hull_meV_per_atom": 56}, "notes_on_the_results": {"notes": ["By their coarse meshes of k-points, the list's energies can be several meV off.", "Spins are parallel out to 5.97 Å, and opposed in all of the Cr–Cr pairs at 6.39 Å and in all at 6.45 Å. The spins form alternating (100) layers, 5.4 Å apart.", "This is the lowest state found from 13 collinear starts. The list's distances and energies, per Cr, are from rougher runs with fewer k-points, on the structure relaxed from parallel spins. With the two compared states relaxed and with the full k-points, this state lies 62 meV per Cr below parallel spins. The list leaves out further states, from +9.7 up."]}}